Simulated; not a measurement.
{"formula": "PdCu7", "space_group": "Fm-3m", "property": "optical response and colour of a metal", "method": {"name": "r²SCAN", "program": "dft", "known_error": "In our tests on 21 metals, its reflectance near 633 nm missed the measured one by 4 percentage points in the median, but by 19 to 28 in copper, TiN and AuAl₂, and in an earlier test by 38 in VN."}, "notes": ["The spectrum is that of independent particles, without local fields or spin–orbit coupling. The free electrons' damping isn't calculated, but taken as 0.1 eV. The transitions between bands are smeared by 0.1 eV, and their lifetimes, which would smooth peaks and dips, are left out.", "A reflectance is a flat surface's at normal incidence, and the colour is that of its mirror reflection in daylight. They and ε are means over polarisations. The film is free-standing and has that mean ε, and the sunlight is AM1.5G. The sphere is far smaller than the wavelength, and a value for a range is a mean over photon energy.", "r²SCAN puts the filled d bands of Cu too high, so any transitions from them begin too low, in a true metal by some tenths of an eV.", "The lowest plasmon is taken as the first energy at which ε₁ rises through zero with an ε₂ under 2, or under 5 if that zero is sharp."], "structure": {"cell": {"a": 7.259}, "sites": [["Pd", "4a", 0, 0, 0], ["Cu", "4b", 0.5, 0.5, 0.5], ["Cu", "24d", 0, 0.25, 0.25]], "relaxed_in": "r²SCAN", "starting_structure": "a calculated one from the Alexandria database"}, "values": {"unscreened_plasma_energy_of_free_electrons_eV": 6.75, "lowest_plasmon_eV": null, "interband_onset_eV": null, "reflectance_percent": {"450 nm": 60, "550 nm": 67, "633 nm": 71, "650 nm": 71}, "permittivity_at_633_nm": {"ε1": -13, "ε2": 14}, "interband_ε2": {"0.5 eV": 101, "0.75 eV": 74, "1 eV": 24, "1.25 eV": 17, "1.5 eV": 14, "2 eV": 13, "3 eV": 7.5, "5 eV": 5.9}, "plasmonic_quality_−ε1/ε2_at_633_nm": 0.95, "colour_CIELAB": {"L*": 86, "a*": 0, "b*": 6, "C*": 6}, "sunlight_absorbed_by_an_opaque_piece_percent": 25, "daylight_through_a_10_nm_film_percent": 31, "absorption_of_a_small_sphere_in_water_um2_per_um3": {"400 to 700 nm": 23, "700 to 1350 nm": 3.3}, "mean_interband_ε2_from_800_to_2500_nm": 46}, "ground_state": {"method": "r²SCAN", "program": "dft", "energy_above_hull_meV_per_atom": 6, "magnetic_order": "none"}, "notes_on_the_results": {"notes": ["The mean ε₁ first rises through zero at 4.74 eV, but with an ε₂ of 5.0 that is too damped to count as a plasmon. With such a loss a zero counts only if its width is under a fifth of its energy, and this one's width is 3.29 eV. The mean ε has no plasmon up to 24 eV.", "Up to 8 eV, the mean ε₂ of the transitions between bands has local peaks of 131 at 0.6 eV and 6.1 at 5.4 eV. It is already over 1 at 0.3 eV, the lowest energy that is looked at, so no onset is given.", "Between 0.5 and 5 eV, a small sphere of it in water absorbs with its most prominent peak at 4.40 eV, where its cross-section for each volume is 84 μm² per μm³ and ε is −1.5 + 4.8i. The sphere's plasmon needs ε₁ near −3.5 and a small ε₂."]}, "run_times": {"this_property": ["r²SCAN single point with independent-particle optics (8 atoms, 9×9×9 k-mesh, 114 bands, k·p interpolation between the k-points): 45 s on 4 vCPUs (AMD EPYC)."]}}